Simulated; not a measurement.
{"formula": "Sc5Pd2", "space_group": "Ibam", "property": "optical response and colour of a metal", "method": {"name": "r²SCAN", "program": "dft", "known_error": "In our tests on 21 metals, its reflectance near 633 nm missed the measured one by 4 percentage points in the median, but by 19 to 28 in copper, TiN and AuAl₂, and in an earlier test by 38 in VN."}, "notes": ["The spectrum is that of independent particles, without local fields or spin–orbit coupling. The free electrons' damping isn't calculated, but taken as 0.1 eV. The transitions between bands are smeared by 0.1 eV, and their lifetimes, which would smooth peaks and dips, are left out.", "A reflectance is a flat surface's at normal incidence, and the colour is that of its mirror reflection in daylight. They and ε are means over polarisations. The film is free-standing and has that mean ε, and the sunlight is AM1.5G. The sphere is far smaller than the wavelength, and a value for a range is a mean over photon energy.", "The lowest plasmon is taken as the first energy at which ε₁ rises through zero with an ε₂ under 2, or under 5 if that zero is sharp. The strongest peak of energy loss can lie far higher. Over 8 eV ε₁ often grazes zero, so the plasmon can be many eV wide, and another zero could have counted. Its energy hasn't been tested against measurement."], "values": {"unscreened_plasma_energy_of_free_electrons_eV": 1.9, "least_unscreened_plasma_energy_over_polarisations_eV": 1.58, "polarisation_of_plasmon_and_onset": "along a", "lowest_plasmon_eV": 12.13, "interband_onset_eV": null, "reflectance_percent": {"450 nm": 43, "550 nm": 48, "633 nm": 53, "650 nm": 54}, "permittivity_at_633_nm": {"ε1": -3.1, "ε2": 15}, "interband_ε2": {"0.5 eV": 46, "0.75 eV": 33, "1 eV": 30, "1.25 eV": 29, "1.5 eV": 25, "2 eV": 14, "3 eV": 8.7, "5 eV": 8.6}, "plasmonic_quality_−ε1/ε2_at_633_nm": 0.2, "colour_CIELAB": {"L*": 75, "a*": 1, "b*": 6, "C*": 6}, "sunlight_absorbed_by_an_opaque_piece_percent": 48, "daylight_through_a_10_nm_film_percent": 33, "width_of_hyperbolic_range_eV": 0.0, "absorption_of_a_small_sphere_in_water_um2_per_um3": {"400 to 700 nm": 20, "700 to 1350 nm": 5.5}, "mean_interband_ε2_from_800_to_2500_nm": 32}, "structure": {"cell": {"a": 6.587, "b": 13.953, "c": 6.37}, "sites": [["Sc", "4a", 0, 0, 0.25], ["Sc", "8g", 0, 0.2257, 0.25], ["Sc", "8j", 0.1428, 0.411, 0], ["Pd", "8j", 0.2461, 0.6246, 0]], "relaxed_in": "r²SCAN", "starting_structure": "a calculated one from the Alexandria database"}, "ground_state": {"method": "r²SCAN", "program": "dft", "energy_above_hull_meV_per_atom": 53, "magnetic_order": "none"}, "notes_on_the_results": {"notes": ["The free electrons' plasma energy is 1.90 eV (2.3 along a, 1.7 along b and 1.6 along c). The plasmon is given for light polarised along a, where the crystal conducts best. That polarisation's ε₁ first rises through zero at 0.42 eV, but with an ε₂ of 53 that is too damped to count as a plasmon. The lowest zero that is sharp, or has little loss, is the plasmon at 12.13 eV.", "For light polarised along a, the ε₂ of the transitions between bands is already over 1 at 0.3 eV, the lowest energy that is looked at, so no onset is given. A clear window, in which it stays under 1 just above the plasmon, is looked for only where the plasmon lies under 5 eV.", "At 633 nm, by axis, ε is −7.4 + 18i along a, −3.3 + 17i along b and 1.5 + 11i along c. Depending on the polarisation, it reflects 61% along a, 55% along b and 41% along c, a contrast of 20 points.", "The absorption of a small sphere of it in water has no strong, clear peak between 0.5 and 5 eV, but rises to 61 μm² per μm³ by 5 eV. The sphere's plasmon needs ε₁ near −3.5 and a small ε₂.", "From 1.51 eV to 3.15 eV, ε₁ is negative for one polarisation and positive for another, and that is the widest of several such stretches. But to count as hyperbolic it has to be larger in size than ε₂ in both, and no such range is 0.05 eV wide. Within that stretch it comes nearest at 2.26 eV, where ε is −4.0 + 13i along a, −1.5 + 15i along b and 3.2 + 10i along c.", "The remaining notes are on the crystal's structure and ground state.", "Another structure of this formula, one from Alexandria in space group Cccm, lies 13 meV per atom below the crystal."]}, "run_times": {"this_property": ["r²SCAN single point with independent-particle optics (14 atoms, 200 k-points, 100-point k-mesh for the optics, 246 bands, k·p interpolation between the k-points): 4.2 min on 4 vCPUs (Intel Xeon)."]}}